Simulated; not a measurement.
{"formula": "RaSrGa4O8", "space_group": "Imm2", "property": "spin–orbit splittings at the band edges", "method": {"name": "r²SCAN with spin–orbit coupling", "program": "dft", "known_error": "In our tests on 11 semiconductors with no atom heavier than tellurium, r²SCAN's split-off energies were typically 5% under the measured ones (in Carrier and Wei, arXiv:cond-mat/0403409), while its gaps are usually too narrow, and its spin splittings have had only one test against measurement (Sakano et al., arXiv:1205.3005)."}, "notes": ["The bands, and so the gap, were made self-consistent with spin–orbit coupling, with no atom moved.", "The remaining notes are on the crystal's structure and ground state.", "Nearly all the compounds of Ra from which the hull is built are copies of like elements' compounds, so a missing competing phase is likelier than usual.", "The gap in r²SCAN is typically 20 to 30% too narrow, by our tests."], "values": {"r²SCAN_gap_without_the_coupling_eV": 3.77, "r²SCAN_gap_with_the_coupling_eV": 3.75, "valence_top_at": "Γ", "conduction_bottom_at": "Γ", "valence_spin_splitting_meV": 1, "valence_spin_splitting_coefficient_α_eV_Å": "under 0.05", "conduction_spin_splitting_meV": 0, "conduction_spin_splitting_coefficient_α_eV_Å": "under 0.05"}, "structure": {"cell": {"a": 8.526, "b": 9.352, "c": 5.238}, "sites": [["Ra", "2a", 0, 0, 0], ["Sr", "2b", 0, 0.5, 0.43], ["Ga", "8e", 0.2049, 0.3324, 0.9541], ["O", "4c", 0.2053, 0, 0.5683], ["O", "4d", 0, 0.3238, 0.0643], ["O", "8e", 0.2103, 0.3287, 0.6023]], "relaxed_in": "r²SCAN", "starting_structure": "a guess, made by putting other elements into another crystal's structure, with its cell estimated from like compounds, by learned potentials and a fit to DFT's volumes"}, "ground_state": {"method": "r²SCAN", "program": "dft", "energy_above_hull_meV_per_atom": 0, "magnetic_order": "none"}, "notes_on_the_results": {"notes": ["Without the coupling, neither edge is a threefold level that lies clear of the other bands, so no split-off energy is given.", "Spins at the valence edge: the band's two branches lie within 1 meV of each other. Near Γ they have no splitting that is linear in k, or one with a coefficient under 0.05 eV Å. The fit gives about 0.027, which is too small to be resolved here.", "Spins at the conduction edge: the band's two branches lie within 1 meV of each other. Near Γ they have no splitting that is linear in k, or one with a coefficient under 0.05 eV Å."]}, "run_times": {"this_property": ["r²SCAN+SOC single point with band energies (14 atoms, 45 k-points, with a search for the band edges over many further k-points): 1.8 min on 16 vCPUs (AMD EPYC)."]}}